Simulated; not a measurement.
{"formula": "Li2CrV(P2O7)2", "space_group": "P1", "property": "band gap", "method": {"name": "HSE06, without phonons or spin–orbit coupling", "program": "dft", "known_error": "In our tests on 44 magnetic insulators of 3d metals, HSE06 missed the measured gap, mostly an edge of absorption, by 0.7 eV on average, and was usually too wide."}, "notes": ["The least direct gap is taken within one spin.", "Excitations within a partly filled d shell can absorb light far below this gap.", "Coordinates of k are in the reciprocal axes of the conventional cell.", "The remaining notes are on the crystal's structure and ground state.", "r²SCAN+U can choose the wrong magnetic order, or give one to a crystal that really has none."], "caution": "The crystal's structure or ground state is in some doubt; see the notes after the results.", "values": {"band_gap_eV": 3.42, "gap_type": "indirect, but nearly direct", "valence_top_at": "zone-boundary point k = (0.5, 0.5, 0.5)", "conduction_bottom_at": "zone-boundary point k = (0, 0, 0.5)", "least_direct_gap_eV": 3.44, "least_direct_gap_at": "zone-boundary point k = (0.5, 0.5, 0.5)", "sizes_of_the_largest_moments_within_atomic_spheres_μB": {"Cr": 2.45, "V": 1.55}}, "structure": {"cell": {"a": 4.804, "b": 6.964, "c": 8.084, "alpha": 89.68, "beta": 89.73, "gamma": 71.1}, "sites": [["Li", "1a", 0, 0, 0], ["Li", "1a", 0.352, 0.6554, 0.4992], ["Cr", "1a", 0.3936, 0.6004, 0.1377], ["V", "1a", 0.9631, 0.0567, 0.6376], ["P", "1a", 0.3935, 0.2421, 0.4181], ["P", "1a", 0.5813, 0.8024, 0.8185], ["P", "1a", 0.7767, 0.8483, 0.316], ["P", "1a", 0.9733, 0.4123, 0.9262], ["O", "1a", 0.047, 0.2098, 0.839], ["O", "1a", 0.1292, 0.1782, 0.4589], ["O", "1a", 0.2445, 0.4692, 0.9624], ["O", "1a", 0.3119, 0.4453, 0.3298], ["O", "1a", 0.3645, 0.8453, 0.6756], ["O", "1a", 0.4262, 0.8157, 0.9848], ["O", "1a", 0.5662, 0.726, 0.3168], ["O", "1a", 0.5776, 0.2439, 0.5709], ["O", "1a", 0.5883, 0.0823, 0.2859], ["O", "1a", 0.7848, 0.4189, 0.079], ["O", "1a", 0.7812, 0.5729, 0.7908], ["O", "1a", 0.781, 0.9332, 0.8172], ["O", "1a", 0.9297, 0.8338, 0.4817], ["O", "1a", 0.9904, 0.8036, 0.1711]], "relaxed_in": "r²SCAN+U (U = 1 eV on Cr and 1 eV on V)", "starting_structure": "a calculated one from the Alexandria database"}, "ground_state": {"method": "r²SCAN+U", "program": "dft", "energy_above_hull_meV_per_atom": 0, "band_gap_eV": 1.76, "magnetic_order": "ferromagnetic", "kind_of_order_is_decided_in_this_method": false}, "notes_on_the_results": {"notes": ["Both edges belong to the majority spin.", "The remaining notes are on the crystal's structure and ground state.", "The magnetic order is undecided, since the lowest states are too close to rank with confidence.", "The gap depends on the order: in r²SCAN+U and on the same k-points, another state, with opposed spins and no net moment, has a gap that is 0.11 eV wider."]}, "run_times": {"this_property": ["HSE06 single point with band energies (22 atoms, 36 k-points, bands at 8 k-points, spin-polarised): 1.7 min on 16 vCPUs (AMD EPYC)."]}}